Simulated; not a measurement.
{"formula": "MgCd2Se3", "space_group": "Imm2", "property": "dielectric response", "method": {"name": "r²SCAN perturbation theory for the field, and r²SCAN+rVV10 finite displacements for the vibrations, at 0 K", "program": "dft", "known_error": "In our tests against measurements, in r²SCAN, electronic permittivities of main-group and closed-shell compounds were typically 4% too high (65 crystals), and static ones under 20 were 4% off (85, mostly measured at room temperature)."}, "notes": ["The indices and the reflectance, at normal incidence, hold well below the gap and above the vibrations, and the polarisability is by Clausius and Mossotti's relation. A single permittivity is a mean over directions, and the single index and the reflectance follow from the mean electronic permittivity. The principal indices are listed lowest first, and the birefringence is their spread.", "Tensors have x along a and y in the plane of a and b, and a Born tensor is that of the atom at its site's listed position, with a row for each direction of the field. An element's sites are numbered in the structure's order.", "The listed frequencies are harmonic, at Γ and transverse, with each degenerate set given once. Stability away from Γ wasn't calculated.", "The static permittivity is for a cell that keeps its shape, so it leaves out any part from a piezoelectric strain.", "The remaining notes are on the crystal's structure and ground state.", "The gap in r²SCAN+rVV10 is typically 20 to 30% too narrow, by our tests."], "values": {"static_permittivity": 8.52, "electronic_permittivity": 5.54, "ionic_permittivity": 2.98, "refractive_index": 2.35, "principal_refractive_indices": [2.348, 2.351, 2.361], "birefringence": 0.014, "reflectance_below_the_gap": 0.163, "electronic_polarisability_Å3_per_formula_unit": 23.8, "static_permittivity_tensor": [[8.59, 0, 0], [0, 8.48, 0], [0, 0, 8.47]], "electronic_permittivity_tensor": [[5.58, 0, 0], [0, 5.53, 0], [0, 0, 5.51]], "born_charges_e": [{"site": "Mg", "mean": 1.92, "tensor": [[1.84, 0, 0], [0, 1.93, 0], [0, 0, 1.99]]}, {"site": "Cd", "mean": 2.17, "tensor": [[2.21, 0, 0], [0, 2.16, 0.16], [0, -0.19, 2.14]]}, {"site": "Se1", "mean": -2.06, "tensor": [[-1.95, 0, 0], [0, -2.11, 0], [0, 0, -2.11]]}, {"site": "Se2", "mean": -2.1, "tensor": [[-2.16, 0, 0], [0, -2.07, 0], [0, -0.03, -2.08]]}], "infrared_active_frequencies_cm-1": [59, 69, 76, 143, 148, 170, 170, 171, 184, 186, 280, 281, 285], "permittivity_that_each_adds": [0.09, 0.05, 0.06, 0.24, 0.26, 0.21, 0.67, 0.2, 0.21, 0.21, 0.28, 0.24, 0.27], "other_optical_frequencies_cm-1": [42, 178], "highest_polar_longitudinal_frequency_cm-1": 308}, "structure": {"cell": {"a": 4.277, "b": 12.811, "c": 6.036}, "sites": [["Mg", "2a", 0, 0, 0], ["Cd", "4d", 0, 0.3343, 0.0033], ["Se", "2b", 0, 0.5, 0.2653], ["Se", "4d", 0, 0.1627, 0.2462]], "relaxed_in": "r²SCAN+rVV10", "starting_structure": "a calculated one from the Alexandria database"}, "ground_state": {"method": "r²SCAN+rVV10", "program": "dft", "energy_above_hull_meV_per_atom": 9, "magnetic_order": "none"}, "notes_on_the_results": {"notes": ["Of the 2.98 that the ions add to the mean permittivity, 0.67 comes from the vibration at 170 cm⁻¹ (kinetic energy 64% Se and 36% Cd), 0.28 from that at 280 cm⁻¹ (81% Mg and 19% Se) and 0.27 from that at 285 cm⁻¹ (84% Mg and 16% Se). The lowest vibration that adds 0.1 or more is at 143 cm⁻¹ (52% Cd and 42% Se), and adds 0.24. The polar vibrations' mean frequency, weighted by what each adds and taken over inverse squares, is 167 cm⁻¹. That leaves out those under 69 cm⁻¹, which together add only 0.09.", "The lowest optical vibration's kinetic energy is 70% Cd and 30% Se, and the highest one's 84% Mg and 16% Se."]}, "run_times": {"this_property": ["r²SCAN+rVV10 finite-difference Γ-point phonons with their ground state (6 atoms, 120 k-points): 2.8 min on 16 vCPUs (Intel Xeon).", "r²SCAN DFPT permittivity and Born charges with their ground state (6 atoms, 120 k-points, 480-point k-mesh for the field's response in a reduced basis): 2.0 min on 16 vCPUs (AMD EPYC).", "Together these used 76 vCPU-minutes."]}}